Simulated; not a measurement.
{"film": "Ru", "face": "Ru(10-15)", "precursor": "Ru(cymene)(chd)", "co_reactants": ["O3", "H2"], "abbreviations": {"cymene": "p-cymene, C10H14", "chd": "1,3-cyclohexadiene, C6H8", "C6H6": "benzene, C6H6"}, "about": "A calculated cycle of thermal atomic layer deposition (ALD), in growth on one face of the film itself, so it says nothing of nucleation on another material. Its values are calculated, and use a measurement only where they say so. The precursor and the process may never have been tried, and volatility wasn't calculated. * marks an adsorbed species, (g) a gas and (s) a solid. Formulas show which atoms are joined, and no multiple bonds.", "caveat": "In rev-vdW-DF2's tests of this slab with Cl, CO and an adatom, a finer k-mesh than the energies' moved an energy of adsorption by up to 0.01 eV (0.6%), a wider cell (where the site was the same) by 0.01 eV (0.6%), and more held layers by 0.13 eV (7.0%), where the percentages are of those energies' mean size.", "series": ["Thermal ALD on Ru(10-15) with O3 and then H2, in which the metal's precursor changes", "Thermal ALD on Ru(10-15) from Ru(cymene)(chd), in which the co-reactant changes", "Thermal ALD from Ru(cymene)(chd) and O3 and then H2, in which the film or its face changes"], "conditions": "Ru(cymene)(chd) at 10 Pa for 2 s, then O3 at 100 Pa for 10 s, then H2 at 100 Pa for 10 s, each followed by 5 s in vacuum.", "method": {"slab": "The slab was cut from the crystal at rev-vdW-DF2's lattice (a = 2.711, c = 4.276 Å), and is 7.2 Å thick, with its lowest 50% of atoms held. It has narrow (0001) terraces, between steps of both close-packed sorts.", "dft": "Plane-wave PAW DFT in our DFT code. Each adsorbed fragment and each step was calculated alone on a slab about 11 to 14 Å wide. Learned potentials proposed poses and paths, and rev-vdW-DF2 gave the structures and the adsorbates' harmonic vibrations. r²SCAN+rVV10, optB88-vdW and RPBE are single points on those. optB88-vdW is close kin to rev-vdW-DF2, so their agreement shows little. RPBE has no dispersion, and can leave a molecule unbound on those structures, which acts as a false barrier to its landing, so its kinetics means little for bulky precursors.", "network": "The steps were listed by rule: the loss of each ligand, the scissions of small fragments, chosen transfers of H and of ligands, and the ways to volatile products. A step outside that list may be faster. A metal complex or silane that any of our cycles doses is taken only in the pose in which it lands, even where a step makes it on the face. Some have a form that is lower by 0.2 to about 2 eV, so such a step can be far too slow. A larger ligand breaks down only by the one or two routes that a rough search with the learned potential PET-MAD found easiest, and takes H in one order. That choice matters: for one Ru precursor, adding other cycles' carbon fragments cut the growth 7 to 600 times, and the precursor's own deposition thousands of times.", "rates": "Harmonic transition-state theory, on the adsorbates' own modes less a saddle's lowest, with those under 50 cm⁻¹ raised to that, and ideal gases with their full entropy. There's no tunnelling, and equivalent paths count once. Diffusion and a molecule's landing in its adsorbed state are assumed to have no barrier. An atom joins or leaves a solid, with no barrier, as a bare adatom. On a flat face a lone one usually lies well above the solid, so the last ligand may leave more easily at a real step or island. A metal atom can also do so with one of the face's O, as at a kink, and in a further run with one halogen. Either can give etching, which may or may not be real. Where DFT's layers of a compound film's own elements, or of Al or Zn, gather into islands, atoms also pass straight between those and the solids, which can speed etching as well as growth, though a step's values are a lone adatom's. Other atoms first have to leave theirs.", "simulation": "Our own mean-field rate equations, with 15 sites a nm² and nothing fitted to measurements, ran from the clean face for up to 100 cycles. Residues can go on building up for thousands, so even a growth that isn't marked as still changing may later fall, or stop. By-products never return, one with a metal, Si or B but no C or H leaves no faster than its vapour pressure in that functional allows (where it isn't also a reactant, and the calculated solids and 100 Pa of O2 can make it up; RPBE's is often many powers of ten above the others', and can give false etching), and the face keeps its structure. In a cycle, residues stay on top and block the face, and a solid that their chemical potentials favour is only noted. The precursor was also run by itself, on the steps that all its cycles on this face share, and once more with its metal's carbides, nitrides, oxides and phosphides free to grow and one atomic layer of the film within reach. Any carbon of its own can also become graphite, with no barrier, in a third such run, and in no other. In those three its own O, and its N except on a nitride, are crowded as its other fragments are. No other solid has a surface of its own, so the model can miss the growth of an oxide that ends a real window. The cycles ended sooner only where they repeated exactly, or were very slow to integrate. Any others are marked as still changing if their deposit varied by over 5% plus 0.005 atoms a nm² in the last 30, unless they swing. A swing's mean can depend on the time steps. Bare foreign adatoms that are under 1e-20 a site name no solid, unless the face also holds islands of them, or bare carbon chains.", "crowding": "A fragment's binding weakens as in DFT's layers of it, or of one with the same two or more atoms other than H, and steeply beyond the densest, which a small cell can make too sharp for a large ligand. Any other, and NH3, is raised by the layer's spreading pressure times its van der Waals footprint, and if it's volatile by at most its binding. Any attraction in DFT's layers is left out, unless single atoms gather into islands. A gas with a calculated vapour pressure counts as volatile above 1e-4 Pa, a sharp switch that can itself start or stop the growth. Only this cycle's own layers lend their curves, so another cycle on this face may crowd the same fragment differently. A molecule that may lie on top of the layer takes almost no room, so one that evaporates slowly can pile up past a layer. A metal complex's saddle is raised as its reactants are, and any other by the mean of its two sides. There are no hydrogen bonds between unlike species, so NH3 and H2O are hindered too much. In 5678 of our rev-vdW-DF2 calculations of a fragment or a saddle in a layer of another, made after this rule was chosen, the mean rise was 0.52 eV, and 0.80 eV by this rule, whose mean error was 0.50 eV (77% of the rises' mean size). 40% of those layers were of O, CO, Cl or F, and 75% on pure metals. A full layer can jam, since a step's products need their whole size in it, which can give a false lack of growth. Growth can be very sensitive to those sizes: making one residue 7% smaller cut one cycle's a hundredfold, and giving fragments that differ only in H their own sizes, in place of one, moved some onsets by over 200 K, in several functionals alike. The model also assumes that H crowds only H, that bare metal atoms crowd only each other, that a co-reactant's own O, N, halogen, Si, B, Al or Zn species crowd only each other (but for O beside a halide or oxide precursor), and that all the rest crowd each other. In DFT's layers those groups do crowd each other. The assumption stands in for a real layer's defects and for reactions on top of it, so the groups' amounts can add up to more than a real face holds. One further run has a single group. Where a layer was calculated in two cells, and its lone fragment binds more strongly in the wider one than in the narrower, that gain is left out, as is any smaller repulsion. Here an adsorbed metal atom with two or more O and nothing else is crowded as those O are, since by its footprint it would take the place of a layer of O. DFT's few cells of such oxides among O crowd them less than that, so their escape may be underestimated."}, "checks_against_measurements": ["This model missed our pass mark against published processes (70% of each outcome right, and temperatures within 50 K, better than guessing their median and 75% in order). So did an earlier version, whose cases guided its changes. It ran at its own doses, on flat faces, and is fitted to no case, but wasn't built blind to any. Growth counted, self-limited or not, at any temperature that the paper tried, unless one foreign solid stayed favoured. The figures are rev-vdW-DF2's. Its new cases are too few for a pass. Of 6 processes that grew the metal, it grew it in 3, but all of those are just old cases with one more dose. In 6 that grew an oxide or a nitride, it grew no metal, but nothing else either. For 7 precursors, its temperatures of decomposition were a mean 219 K from the published ones (42% of the absolute temperature; +162 K with its sign), or 120 K (23%; +40 K) if their carbon can become graphite, against 85 K for guessing their median. Many of the published ones are only upper bounds, and one is disputed. On the old cases, which are no test of the changes, it grew the metal in 19 of the 24 that did (RPBE in 4, and rev-vdW-DF2 in 2 if every adsorbate crowds every other), and wrongly in 3 of the 11 that didn't. It was off by 78 K (16%; +58 K) in 18 lowest reported temperatures of growth, against 47 K for guessing, and by 267 K (50%; +255 K) in 8 of decomposition, or 126 K (24%; +37 K) with graphite, against 86 K. Temperatures outside 50 to 650 °C count as those ends, and without graphite 9 of the 15 precursors didn't decompose below 650 °C. Most of the processes that grew the metal burn the ligands of Ru, Rh or Ir, and none confirms the model's growth from a chloride, or of a silicide or an aluminide.", "Against the tabulated enthalpies of 26 whole reactions of 12 precursors (halides, carbonyls and RuO₄), for each molecule of precursor, the mean absolute error was 1.57 eV (47% of the mean size) in rev-vdW-DF2, 1.59 (47%) in r²SCAN+rVV10, 1.94 (57%) in optB88-vdW and 1.76 (52%) in RPBE. Every one was too far uphill in every method, so the methods' spread doesn't show this error. VASP repeated three of them in all but RPBE, and was a further 0.05 to 0.36 eV uphill (2% to 13% of the error). In rev-vdW-DF2, 93 differences between them of over 0.3 eV (5.1 on average) were 15% off, and 95% had the right sign. So rev-vdW-DF2 missed our pass mark (0.5 eV and 15%). For 3 that burn two precursors' ligands, the mean absolute error was 5.53 eV (8.9% of the mean size) in rev-vdW-DF2, 4.46 (7.1%) in r²SCAN+rVV10, 5.67 (9.1%) in optB88-vdW and 4.88 (7.8%) in RPBE. So rev-vdW-DF2 missed our pass mark (the same).", "Against 15 barriers of small molecules on Ru, Rh, Ir and NiAl, derived from measurements (three are those of functionals that match molecular beams, one of them RPBE), the mean absolute error was 0.41 eV (46% of the mean size) in rev-vdW-DF2, 0.50 (55%) in r²SCAN+rVV10, 0.35 (39%) in optB88-vdW and 0.16 (18%) in RPBE. On average rev-vdW-DF2 put the 7 from the gas 0.56 eV (77%) too low, the 5 splittings on the surface 0.29 eV (31%) too low and the 3 recombinations 0.28 eV (22%) too high. In rev-vdW-DF2, 29 differences between them of over 0.2 eV (0.87 on average) were 58% off, and 86% had the right sign. So rev-vdW-DF2 missed our pass mark (0.2 eV and 25%, with differences under 50% off and 85% right in sign). RPBE met it. Trends between faces are barely tested. No measured case had a halogen, a precursor or a large ligand, or was on Mo or a silicide.", "Against 9 binding energies of H, O and small molecules on Ru, Rh and Ir, derived from measurements, the mean absolute error was 0.33 eV (29% of the mean size) in rev-vdW-DF2, 0.49 (43%) in r²SCAN+rVV10, 0.33 (29%) in optB88-vdW and 0.29 (25%) in RPBE. In rev-vdW-DF2, all of them were too strong. RPBE's error is mostly that of NH₃ and two alkanes, which it binds too weakly or not at all. In rev-vdW-DF2, 7 differences between them of over 0.2 eV (0.61 on average) were 25% off, and 100% had the right sign. So rev-vdW-DF2 missed our pass mark (0.2 eV and 25%, with differences under 50% off and 85% right in sign). Trends between faces are barely tested. No measured case had a halogen, a precursor or a large ligand, or was on Mo or a compound."], "this_network": {"fragments": 135, "steps": {"with a saddle": 226, "with no saddle on their lowest proposed path": 1, "with an estimated top": 3}, "layers": 12}, "how_steps_are_given": "All are for the bare face, and count from reactants that lie apart, so crowding changes them. A rate is the constant times each reactant's coverage, and a landing's is for one site at its dose's pressure. The bonds and the prefactor are rev-vdW-DF2's, and the prefactor goes with the electronic barrier at 300 °C. The lists of fastest steps rank only scissions, chosen transfers and desorption, and not additions or most other reverse steps, which may be faster.", "cycle": {"simulation": "rev-vdW-DF2's at 275 °C", "outcome": "self-limited growth", "its last cycle's balance for each Ru atom, to two figures, without traces but with side reactions, which an endless supply of gas can make huge": "Ru(cymene)(chd)(g) + 3.9e+06 O3(g) + 1.6 H2(g) → Ru(s) + cyclo[C(C(CH2)(CH3))CHCHC(CH3)CHCH](g) + C6H6(g) + 5.9e+06 O2(g) + 3.6 H2O(g)", "doubt": "For its gases to leave at 275 °C, the model's crowding has to weaken their binding: cyclo[C(C(CH2)(CH3))CHCHC(CH3)CHCH]'s by at least 1.7 eV. On a real face they may stay, or react in another way.", "route": "One closed route along that cycle's net flows, for one unit of Ru. Others run beside it, so its net reaction needn't be the balance. On balance this route takes up no H2.", "net": {"reaction": "Ru(cymene)(chd)(g) + 2/3 O3(g) → Ru(s) + cyclo[C(C(CH2)(CH3))CHCHC(CH3)CHCH](g) + C6H6(g) + 2 H2O(g)", "electronic energy, and free energy at 200, 300 and 400 °C with each gas at 1 bar, in eV": {"rev-vdW-DF2": [-5.28, -7.24, -7.63, -8.02], "r²SCAN+rVV10": [-5.44, -7.4, -7.79, -8.17], "optB88-vdW": [-5.38, -7.34, -7.73, -8.12], "RPBE": [-5.8, -7.76, -8.15, -8.53]}, "agreement": "The functionals agree on the sign at 300 °C, where they differ by up to 0.52 eV, or 7% of its mean size.", "by_other_methods": {"about": "Enthalpy at 298 K, partly from measurement. The gases and the solid's free atoms are in each method, in Gaussians, with rev-vdW-DF2's vibrations. It has no spin–orbit coupling, whose lowering of a heavy atom would put deposition further downhill. No rate or simulation uses it. Against the tabulated enthalpies of 12 reductions of gaseous halides and oxides by H₂, the mean absolute error was 0.46 eV (20% of the mean size) in ωB97M-V, 0.55 (23%) in ωB97M(2) and 0.35 (15%) in CCSD(T). So ωB97M-V missed our pass mark (0.5 eV and 15%). On the 26 reactions by which the slabs' methods were checked, the mean absolute error was 0.72 eV (21% of the mean size) in ωB97M-V, 0.85 (25%) in ωB97M(2) and 0.32 (9.4%) in CCSD(T). On the 3 that burn ligands, the mean absolute error was 1.68 eV (2.7% of the mean size) in ωB97M-V, 1.68 (2.7%) in ωB97M(2) and 0.32 (2.1%) in CCSD(T) (on the 1 that gave a value). No scored case had Rh or Ir.", "enthalpy_at_25_°C_eV": {"CCSD(T)": -5.52, "ωB97M-V": -6.23, "ωB97M(2)": -5.19}}}, "doses": [{"dose": "Ru(cymene)(chd)", "sum": "Ru(cymene)(chd)(g) → Ru(s) + cyclo[C(C(CH2)(CH3))CHCHC(CH3)CHCH](g) + C6H6(g) + 2 H2(g)", "steps": [{"step": "Ru(cymene)(chd)(g) → Ru(cymene)(chd)*", "rev-vdW-DF2": [-5.67, 0.0, 3.7, 3.6, 3.6], "r²SCAN+rVV10": [-6.4, 0.0, 3.7, 3.6, 3.6], "optB88-vdW": [-5.51, 0.0, 3.7, 3.6, 3.6], "RPBE": [-2.05, 0.0, 3.7, 3.6, 3.6]}, {"step": "Ru(cymene)(chd)* → Ru(cyclo[CH2CHCHCHCHCH])(cymene)* + H*", "rev-vdW-DF2": [-0.57, 0.08, 13.0, 13.0, 13.0], "r²SCAN+rVV10": [-0.65, 0.05, 13.0, 13.1, 13.1], "optB88-vdW": [-0.54, 0.15, 12.3, 12.4, 12.4], "RPBE": [-0.55, 0.2, 11.8, 11.9, 12.1], "bonds_at_the_saddle": "C–H 1.37 Å", "log10_prefactor": 13.7}, {"step": "Ru(cyclo[CH2CHCHCHCHCH])(cymene)* → Ru(cymene)* + cyclo[CH2CHCHCHCHCH]*", "rev-vdW-DF2": [-0.61, 0.38, 8.8, 9.5, 10.1], "r²SCAN+rVV10": [-0.73, 0.43, 8.2, 9.0, 9.7], "optB88-vdW": [-0.62, 0.3, 9.6, 10.2, 10.6], "RPBE": [-0.77, 0.23, 10.4, 10.8, 11.2], "bonds_at_the_saddle": "Ru–C 3.14 Å", "log10_prefactor": 12.9}, {"step": "Ru(cymene)* → Ru(cyclo[C(CH(CH2)(CH3))CHCHC(CH3)CHCH])* + H*", "rev-vdW-DF2": [-0.36, 0.41, 9.9, 10.4, 10.9], "r²SCAN+rVV10": [-0.4, 0.46, 9.4, 10.0, 10.5], "optB88-vdW": [-0.36, 0.45, 9.5, 10.1, 10.6], "RPBE": [-0.36, 0.31, 11.0, 11.3, 11.6], "bonds_at_the_saddle": "C–H 1.49 Å", "log10_prefactor": 14.0}, {"step": "Ru(cyclo[C(CH(CH2)(CH3))CHCHC(CH3)CHCH])* → Ru* + cyclo[C(CH(CH2)(CH3))CHCHC(CH3)CHCH]*", "rev-vdW-DF2": [0.18, 4.2, 5.9, 7.0], "r²SCAN+rVV10": [0.2, 1.01, 3.5, 5.2, 6.5], "optB88-vdW": [0.18, 1.02, 3.3, 5.1, 6.3], "RPBE": [0.03, 1.14, 2.0, 4.0, 5.4], "bonds_at_the_saddle": "Ru–C 3.01 Å", "log10_prefactor": 14.1}, {"step": "cyclo[C(CH(CH2)(CH3))CHCHC(CH3)CHCH]* → cyclo[C(C(CH2)(CH3))CHCHC(CH3)CHCH]* + H*", "rev-vdW-DF2": [-0.66, 0.33, 10.4, 10.8, 11.1], "r²SCAN+rVV10": [-0.75, 0.36, 10.0, 10.5, 10.8], "optB88-vdW": [-0.61, 0.44, 9.2, 9.8, 10.3], "RPBE": [-0.44, 0.65, 7.0, 8.0, 8.7], "bonds_at_the_saddle": "C–H 1.47 Å", "log10_prefactor": 13.7}, {"step": "cyclo[C(C(CH2)(CH3))CHCHC(CH3)CHCH]* → cyclo[C(C(CH2)(CH3))CHCHC(CH3)CHCH](g)", "rev-vdW-DF2": [4.01, 4.01, -22.7, -15.3, -10.1], "r²SCAN+rVV10": [4.55, 4.55, -28.5, -20.1, -14.2], "optB88-vdW": [3.84, 3.84, -20.9, -13.8, -8.8], "RPBE": [1.7, 1.7, 1.9, 5.0, 7.2], "log10_prefactor": 20.0}, {"step": "cyclo[CH2CHCHCHCHCH]* → C6H6* + H*", "rev-vdW-DF2": [-0.55, 0.32, 10.6, 10.9, 11.2], "r²SCAN+rVV10": [-0.59, 0.34, 10.3, 10.7, 11.0], "optB88-vdW": [-0.48, 0.42, 9.5, 10.0, 10.5], "RPBE": [-0.33, 0.55, 8.1, 8.9, 9.5], "bonds_at_the_saddle": "C–H 1.42 Å", "log10_prefactor": 13.7}, {"step": "C6H6* → C6H6(g)", "rev-vdW-DF2": [2.53, 2.53, -10.4, -5.7, -2.5], "r²SCAN+rVV10": [2.88, 2.88, -14.1, -8.8, -5.1], "optB88-vdW": [2.37, 2.37, -8.6, -4.2, -1.2], "RPBE": [0.93, 0.93, 6.7, 8.4, 9.5], "log10_prefactor": 16.6}, {"step": "2 H* → H2*, with no saddle by assumption", "times": "2", "note": "Many starts of H2* fell apart as they relaxed on the learned potential PET-MAD, so the simulation lets it split and rejoin with no saddle, beside any path that has one. DFT didn't test that.", "reaction_energy_eV": {"rev-vdW-DF2": 0.68, "r²SCAN+rVV10": 0.75, "optB88-vdW": 0.67, "RPBE": 0.64}}, {"step": "H2* → H2(g)", "times": "2", "rev-vdW-DF2": [0.61, 0.61, 7.9, 9.0, 9.7], "r²SCAN+rVV10": [0.76, 0.76, 6.3, 7.6, 8.5], "optB88-vdW": [0.55, 0.55, 8.5, 9.5, 10.1], "RPBE": [0.41, 0.41, 10.0, 10.7, 11.1], "log10_prefactor": 14.3}, {"step": "Ru* → Ru(s)", "reaction_energy_eV": {"rev-vdW-DF2": -0.42, "r²SCAN+rVV10": -0.42, "optB88-vdW": -0.39, "RPBE": -0.36}}]}, {"dose": "O3", "sum": "2/3 O3(g) → 2 O*", "steps": [{"step": "O3(g) → O3*", "times": "2/3", "rev-vdW-DF2": [-4.0, 0.0, 5.1, 5.0, 5.0], "r²SCAN+rVV10": [-4.37, 0.0, 5.1, 5.0, 5.0], "optB88-vdW": [-4.08, 0.0, 5.1, 5.0, 5.0], "RPBE": [-3.33, 0.0, 5.1, 5.0, 5.0]}, {"step": "O3* → O2* + O*, with no saddle by assumption", "times": "2/3", "note": "Many starts of O3* fell apart as they relaxed on the learned potential PET-MAD, so the simulation lets it split and rejoin with no saddle, beside any path that has one. DFT didn't test that.", "reaction_energy_eV": {"rev-vdW-DF2": -3.34, "r²SCAN+rVV10": -3.54, "optB88-vdW": -3.36, "RPBE": -3.2}}, {"step": "O2* → 2 O*, with no saddle by assumption", "times": "2/3", "note": "Many starts of O2* fell apart as they relaxed on the learned potential PET-MAD, so the simulation lets it split and rejoin with no saddle, beside any path that has one. DFT didn't test that.", "reaction_energy_eV": {"rev-vdW-DF2": -3.57, "r²SCAN+rVV10": -3.83, "optB88-vdW": -3.57, "RPBE": -3.41}}]}, {"dose": "H2", "sum": "2 H2(g) + 2 O* → 2 H2O(g)", "steps": [{"step": "H2(g) → H2*", "times": "2", "rev-vdW-DF2": [-0.61, 0.0, 5.8, 5.7, 5.7], "r²SCAN+rVV10": [-0.76, 0.0, 5.8, 5.7, 5.7], "optB88-vdW": [-0.55, 0.0, 5.8, 5.7, 5.7], "RPBE": [-0.41, 0.0, 5.8, 5.7, 5.7]}, {"step": "H2* → 2 H*, with no saddle by assumption", "times": "2", "note": "Many starts of H2* fell apart as they relaxed on the learned potential PET-MAD, so the simulation lets it split and rejoin with no saddle, beside any path that has one. DFT didn't test that.", "reaction_energy_eV": {"rev-vdW-DF2": -0.68, "r²SCAN+rVV10": -0.75, "optB88-vdW": -0.67, "RPBE": -0.64}}, {"step": "H* + O* → OH*", "times": "2", "rev-vdW-DF2": [0.39, 1.27, 0.4, 2.7, 4.3], "r²SCAN+rVV10": [0.43, 1.38, -0.8, 1.6, 3.4], "optB88-vdW": [0.38, 1.32, -0.2, 2.2, 3.9], "RPBE": [0.34, 1.34, -0.4, 2.0, 3.7], "bonds_at_the_saddle": "O–H 1.42 Å", "log10_prefactor": 13.8}, {"step": "OH* + H* → H2O*", "times": "2", "rev-vdW-DF2": [0.83, 1.33, -0.3, 2.0, 3.7], "r²SCAN+rVV10": [0.91, 1.45, -1.6, 1.0, 2.8], "optB88-vdW": [0.84, 1.39, -0.9, 1.5, 3.3], "RPBE": [0.77, 1.46, -1.8, 0.8, 2.7], "bonds_at_the_saddle": "O–H 1.33 Å", "log10_prefactor": 13.7}, {"step": "H2O* → H2O(g)", "times": "2", "rev-vdW-DF2": [0.84, 0.84, 6.6, 8.0, 9.0], "r²SCAN+rVV10": [1.0, 1.0, 4.9, 6.6, 7.8], "optB88-vdW": [0.83, 0.83, 6.7, 8.1, 9.0], "RPBE": [0.41, 0.41, 11.2, 11.8, 12.2], "log10_prefactor": 15.4}]}]}, "competing_reactions": {"fastest_steps_of_each_reactant_and_ligand": {"Ru(cymene)(chd)*": [{"step": "Ru(cymene)(chd)* → Ru(cyclo[CH2CHCHCHCHCH])(cymene)* + H*", "values": "as above"}, {"step": "Ru(cymene)(chd)* → Ru(cymene)* + chd*", "rev-vdW-DF2": [-0.77, 0.48, 8.1, 9.1, 9.8], "r²SCAN+rVV10": [-0.89, 0.54, 7.6, 8.6, 9.4], "optB88-vdW": [-0.81, 0.39, 9.1, 9.9, 10.5], "RPBE": [-1.01, 0.23, 10.9, 11.4, 11.7], "bonds_at_the_saddle": "Ru–C 3.18 Å", "log10_prefactor": 13.4}, {"step": "Ru(cymene)(chd)* → Ru(cyclo[C(CH(CH2)(CH3))CHCHC(CH3)CHCH])(chd)* + H*", "rev-vdW-DF2": [0.08, 0.7, 6.4, 7.4, 8.2], "r²SCAN+rVV10": [-0.01, 0.65, 6.8, 7.8, 8.5], "optB88-vdW": [0.16, 0.8, 5.3, 6.5, 7.4], "RPBE": [0.28, 1.01, 3.0, 4.6, 5.8], "bonds_at_the_saddle": "C–H 1.56 Å", "log10_prefactor": 13.5}, {"step": "Ru(cymene)(chd)* → Ru(cymene)(chd)(g)", "rev-vdW-DF2": [5.67, 5.67, -42.0, -31.3, -23.8], "r²SCAN+rVV10": [6.4, 6.4, -49.8, -37.7, -29.3], "optB88-vdW": [5.51, 5.51, -40.3, -29.9, -22.6], "RPBE": [2.05, 2.05, -3.5, 0.5, 3.3], "log10_prefactor": 18.5}], "O3*": [{"step": "O3* → O2* + O*, with no saddle by assumption", "values": "as above"}, {"step": "O3* → O2* + O*", "note": "Its lowest proposed path had no saddle. Any further barrier is the height of a pose on that path over the lowest one. In DFT further bonds parted beyond its top.", "rev-vdW-DF2": [-3.34, 10.1, 10.5, 10.7], "r²SCAN+rVV10": [-3.54, 10.0, 10.4, 10.7], "optB88-vdW": [-3.36, 0.18, 10.1, 10.5, 10.7], "RPBE": [-3.2, 0.33, 8.5, 9.2, 9.6], "log10_prefactor": 12.1}, {"step": "O3* → O3(g)", "rev-vdW-DF2": [4.0, 4.0, -26.2, -18.9, -13.8], "r²SCAN+rVV10": [4.37, 4.37, -30.1, -22.1, -16.5], "optB88-vdW": [4.08, 4.08, -27.0, -19.5, -14.3], "RPBE": [3.33, 3.33, -19.0, -13.0, -8.7], "log10_prefactor": 16.3}], "H2*": [{"step": "H2* → 2 H*, with no saddle by assumption", "values": "as above"}, {"step": "H2* → 2 H*", "rev-vdW-DF2": [-0.68, 0.11, 12.3, 12.5, 12.6], "r²SCAN+rVV10": [-0.75, 0.07, 12.7, 12.8, 12.8], "optB88-vdW": [-0.67, 0.12, 12.1, 12.3, 12.4], "RPBE": [-0.64, 0.13, 12.1, 12.2, 12.4], "bonds_at_the_saddle": "H–H 1.23 Å", "log10_prefactor": 13.4}, {"step": "H2* → H2(g)", "values": "as above"}], "cymene*": [{"step": "cymene* → cyclo[C(CH(CH2)(CH3))CHCHC(CH3)CHCH]* + H*", "rev-vdW-DF2": [-0.39, 0.42, 9.8, 10.4, 10.8], "r²SCAN+rVV10": [-0.42, 0.48, 9.2, 9.9, 10.4], "optB88-vdW": [-0.37, 0.47, 9.3, 10.0, 10.4], "RPBE": [-0.42, 0.49, 9.1, 9.8, 10.3], "bonds_at_the_saddle": "C–H 1.52 Å", "log10_prefactor": 14.1}, {"step": "cymene* + O* → cyclo[C(CH(CH2)(CH3))CHCHC(CH3)CHCH]* + OH*", "rev-vdW-DF2": [0.0, 1.5, -1.7, 0.8, 2.6], "r²SCAN+rVV10": [0.01, 1.57, -2.4, 0.3, 2.1], "optB88-vdW": [0.0, 1.57, -2.4, 0.3, 2.2], "RPBE": [-0.08, 1.78, -4.6, -1.6, 0.6], "bonds_at_the_saddle": "C–H 1.52 Å, H–O 1.23 Å", "log10_prefactor": 14.1}, {"step": "cymene* → cymene(g)", "rev-vdW-DF2": [2.9, 2.9, -11.4, -6.0, -2.2], "r²SCAN+rVV10": [3.42, 3.42, -16.9, -10.5, -6.1], "optB88-vdW": [2.76, 2.76, -9.9, -4.7, -1.2], "RPBE": [0.64, 0.64, 12.7, 13.1, 13.1], "log10_prefactor": 19.5}], "chd*": [{"step": "chd* → cyclo[CH2CHCHCHCHCH]* + H*", "rev-vdW-DF2": [-0.41, 0.24, 11.3, 11.6, 11.7], "r²SCAN+rVV10": [-0.49, 0.23, 11.4, 11.6, 11.8], "optB88-vdW": [-0.36, 0.32, 10.4, 10.8, 11.1], "RPBE": [-0.31, 0.35, 10.1, 10.6, 10.9], "bonds_at_the_saddle": "C–H 1.44 Å", "log10_prefactor": 13.6}, {"step": "chd* → chd(g)", "rev-vdW-DF2": [3.05, 3.05, -14.5, -8.9, -5.0], "r²SCAN+rVV10": [3.44, 3.44, -18.6, -12.3, -7.9], "optB88-vdW": [2.97, 2.97, -13.6, -8.1, -4.4], "RPBE": [1.6, 1.6, 0.9, 3.8, 5.8], "log10_prefactor": 17.9}]}, "the_precursor_alone": {"about": "One dose and purge of the precursor on the clean face at 400 °C, in rev-vdW-DF2's simulation.", "gases_given_off_less_taken_up_per_nm2": {"H2(g)": 12, "Ru(cymene)(chd)(g)": -1.9, "C6H6(g)": 0.82, "cyclo[C(C(CH2)(CH3))CHCHC(CH3)CHCH](g)": 0.54}, "left_on_each_nm2": {"CCHCHCC*": 1.8, "CC(C)CHCHCC*": 0.95, "cyclo[C(C(C)(CH2))CCC(CH2)CHCH]*": 0.26, "cyclo[C(C)CCC(CC)CHCH]*": 0.17, "CHCHC*": 0.17}, "doubt": "For its gases to leave at 400 °C, the model's crowding has to weaken their binding: cyclo[C(C(CH2)(CH3))CHCHC(CH3)CHCH]'s by at least 1.2 eV. On a real face they may stay, or react in another way.", "one_of_its_routes": "Ru(cymene)(chd)(g) → Ru(s) + cyclo[C(C(CH2)(CH3))CHCHC(CH3)CHCH](g) + C6H6(g) + 2 H2(g)", "steps": [{"step": "Ru(cymene)(chd)(g) → Ru(cymene)(chd)*", "values": "as above"}, {"step": "Ru(cymene)(chd)* → Ru(cyclo[CH2CHCHCHCHCH])(cymene)* + H*", "values": "as above"}, {"step": "Ru(cyclo[CH2CHCHCHCHCH])(cymene)* → Ru(cymene)* + cyclo[CH2CHCHCHCHCH]*", "values": "as above"}, {"step": "Ru(cymene)* → Ru(cyclo[C(CH(CH2)(CH3))CHCHC(CH3)CHCH])* + H*", "values": "as above"}, {"step": "Ru(cyclo[C(CH(CH2)(CH3))CHCHC(CH3)CHCH])* → Ru* + cyclo[C(CH(CH2)(CH3))CHCHC(CH3)CHCH]*", "values": "as above"}, {"step": "cyclo[C(CH(CH2)(CH3))CHCHC(CH3)CHCH]* → cyclo[C(C(CH2)(CH3))CHCHC(CH3)CHCH]* + H*", "values": "as above"}, {"step": "cyclo[C(C(CH2)(CH3))CHCHC(CH3)CHCH]* → cyclo[C(C(CH2)(CH3))CHCHC(CH3)CHCH](g)", "values": "as above"}, {"step": "cyclo[CH2CHCHCHCHCH]* → C6H6* + H*", "values": "as above"}, {"step": "C6H6* → C6H6(g)", "values": "as above"}, {"step": "2 H* → H2*, with no saddle by assumption", "times": "2", "values": "as above"}, {"step": "H2* → H2(g)", "times": "2", "values": "as above"}, {"step": "Ru* → Ru(s)", "values": "as above"}]}, "by_thermodynamics": {"about": "Each reactant's most favourable overall reaction by itself or with the film, whatever its rate, among the calculated solids and this network's gases, by rev-vdW-DF2's free energy at 300 °C.", "Ru(cymene)(chd)": {"reaction": "Ru(cymene)(chd)(g) → Ru(s) + 21/2 C(s) + 11/2 CH4(g)", "electronic energy, and free energy at 200, 300 and 400 °C with each gas at 1 bar, in eV": {"rev-vdW-DF2": [-5.54, -8.63, -9.2, -9.75], "r²SCAN+rVV10": [-5.69, -8.79, -9.35, -9.9], "optB88-vdW": [-5.72, -8.81, -9.38, -9.93], "RPBE": [-4.89, -7.99, -8.55, -9.1]}, "agreement": "The functionals agree on the sign at 300 °C, where they differ by up to 0.83 eV, or 9% of its mean size."}, "O3": {"reaction": "3/2 Ru(s) + O3(g) → 3/2 RuO2(s)", "electronic energy, and free energy at 200, 300 and 400 °C with each gas at 1 bar, in eV": {"rev-vdW-DF2": [-6.59, -5.51, -5.3, -5.09], "r²SCAN+rVV10": [-7.4, -6.32, -6.11, -5.9], "optB88-vdW": [-7.05, -5.96, -5.75, -5.54], "RPBE": [-5.23, -4.15, -3.94, -3.73]}, "agreement": "The functionals agree on the sign at 300 °C, where they differ by up to 2.17 eV, or 41% of its mean size."}, "H2": "none"}, "decomposition_in_the_gas": {"method": "Single points in Gaussian bases in our DFT code, on PBE0-D3(BJ) structures, for the single steps that a search with the learned potential OrbMol-v2 found likeliest. Saddles have transition-state theory's rates, and bonds that break without one a ceiling, from rejoining at every collision. The rates are for 10 Pa of the vapour in 100 Pa of N2, and are forward ones alone, so less is lost where the products rejoin. Surfaces, chains and routes of several steps aren't counted, and can be far faster. Against 5 measured rates of silanes' and aluminium alkyls' eliminations at high pressure, the rates were off by a mean factor of 18.1 in ωB97M-V, 19.8 in PBE0-D3(BJ) and 86.0 in r²SCAN-D4. As free-energy barriers, in ωB97M-V, 8 differences between them of over 0.2 eV (0.68 on average) were 29% off, and 100% had the right sign. So ωB97M-V missed our pass mark (tenfold, with differences under 50% off and 85% right in sign). No transition metal's rate was checked, nor the slowing at low pressure. These rates aren't in the simulation.", "Ru(cymene)(chd)": {"fastest_at_400_°C": "Ru(cymene)(chd) → Ru(chd) + cymene", "doubts": ["A cyclic diene can pass its hydrogens to the metal and on to another ligand, or lose them as H2, in several steps, which the total lacks.", "Some of these results are doubtful; see the notes after them."], "log10 of a ceiling on the calculated channels' forward rate per second at 200, 300 and 400 °C": {"ωB97M-V": [-13.9, -7.8, -3.6], "PBE0-D3(BJ)": [-13.5, -7.5, -3.4], "r²SCAN-D4": [-11.9, -6.4, -2.5], "ωB97M(2)": [-17.7, -11.2, -6.6]}, "notes_on_the_results": {"doubts": ["ωB97M-V's energy of Ru(cymene)(chd) → Ru(chd) + cymene is 34 kJ/mol below CCSD(T)'s 356 (both electronic), so the main value is unsure.", "The energy of Ru(cymene)(chd) → Ru(chd) + cymene by ωB97M(2) lies 53 kJ/mol outside the other functionals' 318 to 325 (all electronic). Either side may be wrong."]}}, "O3": {"fastest_at_400_°C": "O3 → O2 + O", "log10 of a ceiling on the calculated channels' forward rate per second at 200, 300 and 400 °C": {"ωB97M-V": [0.5, 1.8, 2.7], "PBE0-D3(BJ)": [0.5, 1.8, 2.7], "r²SCAN-D4": [-1.4, 0.2, 1.4], "ωB97M(2)": [0.3, 1.6, 2.5], "CCSD(T)": [-1.6, 0.1, 1.3]}}, "H2": {"fastest_at_400_°C": "H2 → 2 H", "log10 of a ceiling on the calculated channels' forward rate per second at 200, 300 and 400 °C": {"ωB97M-V": [-39.8, -31.6, -25.8], "PBE0-D3(BJ)": [-38.0, -30.1, -24.5], "r²SCAN-D4": [-39.4, -31.3, -25.6], "ωB97M(2)": [-39.8, -31.6, -25.8], "CCSD(T)": [-40.2, -31.9, -26.1]}}}}, "simulated_growth": {"about": "Simulated every 25 °C. Growth is the metal's atoms a nm² in the last cycle, and counts from 0.15. That deposit may then still be changing, by tenfold or more. What one reactant deposits otherwise is named at about that share, and etching is a net loss of the metal. Such rates assume an endless supply of gas. Self-limited growth needn't be saturated, since the cycle may clear the residues that stop a reactant by itself. A window is where growth is self-limited, the metal's share of the deposit is within 9 at.% of the film's, the precursor doesn't go on depositing with its residues, and no foreign solid is named. One is named only if it's favoured at the end of every dose (in unlimited growth, of the precursor's), among the elements and the incomplete set of compounds, nearly all binary, that were calculated. The face also has to hold over one atom a nm² of each of its foreign elements, even if only in whole ligands, so a solid may be favoured within a window too. Of several, the one that gains most for each of its atoms is named, though another may be more stable. Wherever growth passed those tests as self-limited, up to five cycles were also run with the precursor's dose 100 times as long, and likewise with that of any co-reactant with Al or Zn. The precursor's part of a deposit is its metal, and that co-reactant's is all the rest. Unless that part was then under 4.5 atoms a nm², or under 7.5 times the usual growth, whole runs followed with the dose 10 and 100 times as long, and one that swings gives its mean. A rise from one length to the next is steep if each usual dose's length adds over 0.15 atoms a nm², and over a quarter of the usual growth. Growth doesn't count as self-limited where that part passes 45 atoms a nm² (80 for the precursor on a metal, with a co-reactant of Si or B, or with one of Al or Zn where the precursor alone deposits under 0.15) with or after a steep rise, even if it then levels off. Where the hundredfold dose gave under 45, but over 13.5 and over 22.5 times the usual growth, a dose 1,000 times as long was run too, which counts only if its own rise is steep. All those runs start from the clean face, which a longer dose can poison sooner, so a rise can be missed. The amounts are given up to 400 °C, and not for the further runs. All four functionals put every checked deposition from a halide, a carbonyl or RuO4 too far uphill, by about half of its enthalpy's mean size, so a lack of growth, or etching, may be false even where they agree.", "doubt": "At 150 °C in optB88-vdW; 100 °C in RPBE the deposit rises in step with the precursor's dose, though the precursor alone deposits almost nothing. That run has only the shared steps, and may crowd the precursor's own O, N or Si differently, so either result may be false. In the model all sites are alike, and each fragment and top has the best place that was found, so on this face every site can act as the step's edge, and the terraces have no paths of their own. As the precursor lands, a ligand already lets go of much of its hold on the metal, so its binding includes that, and its first barriers aren't those of the whole molecule. Whether a search finds such a form is partly chance, and can make similar precursors' binding differ by over 2 eV. The precursor's carbon has no sink in the model's main runs, so any that stays shuts the face, and limits the growth by assumption. A lack of deposition by the precursor alone, or a window's upper end, is therefore no sign that it's stable. In the other limit, if its carbon can also become graphite with no barrier, which may be too easy, the precursor alone first goes on depositing at 225 °C in rev-vdW-DF2. Only bare C atoms and chains become graphite, so any other fragments can jam the face, and delay that by over 100 K. RuO2 or RuO3 leaves as fast as its vapour pressure in the model allows at 550 to 650 °C in rev-vdW-DF2; 600 to 650 °C in r²SCAN+rVV10; 525 to 650 °C in optB88-vdW; 400 to 600 °C in RPBE. That rate is an upper bound, and the pressure can be several powers of ten off, so any etching, onset or end of growth there is unsure. Growth counts as self-limited at 350 to 450 °C in rev-vdW-DF2; 375 to 425 and 550 °C in optB88-vdW, though it's unlimited at a lower temperature. Only thresholds tell the two apart, so it may still rise in step with the dose. Up to 400 °C the film is etched as RuO4 in only some functionals (400 °C in RPBE), so that may be their error.", "rev-vdW-DF2": {"°C": [100, 150, 250, 300, 350, 400], "Ru in a cycle": [0, 8.5, 0.24, 2.0, 2.4, 4.6, 1.9], "Ru from the precursor alone, with no sink for its carbon": [0.013, 0, 0, 0, 0, 0, 0], "Ru from the precursor alone, if its residues can form solids, and its carbon graphite, with no barrier": [0.015, 0, 0, 6.3, 9.8, 0.59, 5.2], "atoms a nm² in a cycle with longer doses of Ru(cymene)(chd)": {"200 °C, where a longer dose's amounts are still changing": {"times as long": [1, 10, 100], "Ru": [0.24, 0.48, 1.7]}, "225 °C": {"times as long": [1, 10, 100], "Ru": [0.69, 2.0, 6.4]}, "250 °C": {"times as long": [1, 10, 100], "Ru": [2.0, 4.6, 26]}, "275 °C, where a longer dose's amounts are still changing": {"times as long": [1, 10, 100], "Ru": [4.1, 11, 34]}, "300 °C, where a longer dose's amounts are still changing": {"times as long": [1, 10, 100], "Ru": [2.4, 4.4, 4.6]}}, "still_changing_in_the_last_cycle": "150 to 200 and 300 °C", "earlier_cycles_that_did_grow_where_the_last_doesn't,_if_ten_or_more": {"100 °C": 14}, "C left in broken ligands by its first dose": [16, 18, 21, 20, 20, 21, 20], "at_125_°C_where_the_cycles_give_no_growth": {"left_on_each_nm2": {"H*": 3.4, "CHCHC*": 2.9, "O*": 2.8, "CC(C)CHCHCC*": 0.68}}}, "r²SCAN+rVV10": {"°C": [100, 150, 250, 300, 350, 400], "Ru in a cycle": [0.014, 0.05, 0.036, 0.019, 0.52, 17, 1.8], "Ru from the precursor alone, with no sink for its carbon": [0.021, 0.026, 0, 0, 0, 0, 0], "Ru from the precursor alone, if its residues can form solids, and its carbon graphite, with no barrier": [0.021, 0, 0, 0.082, 1.8, 3.3, 5.5], "atoms a nm² in a cycle with longer doses of Ru(cymene)(chd)": {"300 °C": {"times as long": [1, 10, 100], "Ru": [0.52, 1.6, 7.8]}, "325 °C": {"times as long": [1, 10, 100], "Ru": [0.73, 2.2, 10]}}, "still_changing_in_the_last_cycle": "125 and 175 to 200 °C", "earlier_cycles_that_did_grow_where_the_last_doesn't,_if_ten_or_more": {"50 °C": 11, "150 °C": 13, "200 °C": 41, "225 °C": 17, "250 °C": 15, "275 °C": 19}, "C left in broken ligands by its first dose": [16, 17, 21, 21, 20, 20, 20], "at_150_°C_where_the_cycles_give_no_growth": {"left_on_each_nm2": {"H*": 5.8, "CHCHC*": 3.9, "O*": 2.8, "cyclo[C(C)CCC(CC)CHCH]*": 0.5}, "most_limiting_step": "H2* → H2(g), in the dose and purge of Ru(cymene)(chd). Its barrier on the bare face is 0.76 eV. Made ten times faster both ways, it raises the growth a few cycles later from 0.049 to 0.17, the most of 15 tried that pile up no residue."}}, "optB88-vdW": {"°C": [100, 150, 250, 300, 350, 400], "Ru in a cycle": [0, 2.0, 24, 650, 38000, 1900, 3.5], "Ru from the precursor alone, with no sink for its carbon": [0.022, 0, 34, 8.8, 0, 0, 0], "Ru from the precursor alone, if its residues can form solids, and its carbon graphite, with no barrier": [0.025, 0, 18, 150, 11000], "atoms a nm² in a cycle with longer doses of Ru(cymene)(chd)": {"150 °C": {"times as long": [1, 10, 100], "Ru": [2.0, 18, 170]}}, "still_changing_in_the_last_cycle": "100, 175 and 250 °C", "earlier_cycles_that_did_grow_where_the_last_doesn't,_if_ten_or_more": {"100 °C": 29}, "C left in broken ligands by its first dose": [16, 16, 16, 17, 19, 20, 20]}, "RPBE": {"°C": [100, 150, 250, 300, 350, 400], "Ru in a cycle": [6.8, 120, 20, 3900, 33000, 100000, -7500], "Ru from the precursor alone, with no sink for its carbon": [0.094, 1.9, 45, 580, 500, 32, 10], "Ru from the precursor alone, if its residues can form solids, and its carbon graphite, with no barrier": [0.088, 6.3, 180, 3800, 31000, 93000, 74000], "atoms a nm² in a cycle with longer doses of Ru(cymene)(chd)": {"100 °C, where a longer dose's amounts are still changing": {"times as long": [1, 10, 100], "Ru": [6.8, 30, 260]}}, "still_changing_in_the_last_cycle": "100 to 175 °C", "C left in broken ligands by its first dose": [14, 8.3, 7.2, 6.5, 6.2, 8.5, 12], "at_75_°C_where_the_cycles_give_no_growth": {"left_on_each_nm2": {"O*": 9.4, "H*": 1.6, "RuO(cymene)*": 1.5, "OH*": 0.41}, "most_limiting_step": "H* + O* → OH*, in the dose and purge of H2. Its barrier on the bare face is 1.34 eV. Made ten times faster both ways, it raises the growth a few cycles later from 0.0013 to 6.8, the most of 18 tried that pile up no residue."}}, "rev-vdW-DF2, if every adsorbate crowds every other": {"50 to 250 °C": "no growth of Ru, with solid RuO2 favoured", "275 to 350 °C": "unlimited growth, with solid C favoured", "375 to 400 °C": "self-limited growth", "425 to 525 °C": "unlimited growth, with solid C favoured", "550 to 650 °C": "etching"}}, "one_simulated_cycle": {"about": "Cycle 100 of rev-vdW-DF2's simulation at 275 °C, on each nm². Only the largest amounts are given.", "doses": [{"dose": "Ru(cymene)(chd)", "gases_given_off_less_taken_up": {"H2(g)": 8.3, "Ru(cymene)(chd)(g)": -4.1, "C6H6(g)": 4.1, "cyclo[C(C(CH2)(CH3))CHCHC(CH3)CHCH](g)": 4.1}, "left_after_its_purge": {"CC(C)CHCHCC*": 2.6, "O*": 0.95, "cyclo[C(C)CCC(CC)CHCH]*": 0.18}}, {"dose": "O3", "gases_given_off_less_taken_up": {"O2(g)": 24000000, "O3(g)": -16000000}, "left_after_its_purge": {"O*": 16, "CC(C)CHCHCC*": 2.6, "cyclo[C(C)CCC(CC)CHCH]*": 0.18}}, {"dose": "H2", "gases_given_off_less_taken_up": {"H2(g)": -15, "H2O(g)": 15}, "left_after_its_purge": {"CC(C)CHCHCC*": 2.6, "O*": 0.95, "cyclo[C(C)CCC(CC)CHCH]*": 0.18}}]}, "simulated_window_up_to_400_°C": {"rev-vdW-DF2": "150 to 300 and 350 to 400 °C", "r²SCAN+rVV10": "175 and 300 to 400 °C", "optB88-vdW": "375 to 400 °C", "RPBE": "none", "agreement": "The functionals disagree on whether there is one.", "rev-vdW-DF2, if every adsorbate crowds every other": "375 to 400 °C", "what the precursor's own deposition leaves of each window if its carbon can also become graphite with no barrier": {"rev-vdW-DF2": "150 to 200 and 350 °C", "r²SCAN+rVV10": "175 and 350 °C", "optB88-vdW": "none"}, "caveat": "Within rev-vdW-DF2's window, a long dose of the precursor by itself favours solid C. It might go on decomposing on that solid, which the model can't show, so a real window may end far lower.", "solids_within_a_cycle": "At 275 °C rev-vdW-DF2 favours solid C after Ru(cymene)(chd), by 0.25 eV an atom; and RuO2 after O3, by 0.70 eV an atom; and C after H2, by 0.19 eV an atom. The model keeps such atoms on top, for another dose to remove, so a real film may be less pure, or that solid."}}